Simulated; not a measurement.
{"formula": "ZnCO3", "space_group": "R-3c", "property": "relaxed structure and ground state", "method": {"name": "LAK", "program": "VASP 6.6.1", "in_general": "The crystal is relaxed with density functional theory in VASP, a plane-wave PAW code, using LAK, a meta-GGA functional, with spin. DFT starts from a learned potential's guess (PET-MAD or PET-OMat) where that lies near the starting structure, and from the starting structure too where the guess goes far. A few collinear magnetic orders are tried wherever a moment survives, and the relaxation keeps the starting symmetry unless such an order lowers it. All this is at 0 K, for perfectly ordered crystals, without zero-point energy, spin–orbit coupling, a Hubbard U or long-range dispersion forces. VASP gives the energies, forces and stresses, and our own optimiser moves the atoms and the cell, with the stress corrected for the finite cutoff."}, "structure": {"cell": {"a": 4.677, "c": 15.102}, "sites": [["Zn", "6b", 0, 0, 0], ["C", "6a", 0, 0, 0.25], ["O", "18e", 0.2753, 0, 0.25]], "relaxed_in": "LAK", "starting_structure": "a measured one from the Crystallography Open Database", "before_relaxation": {"space_group": "R-3c", "cell": {"a": 4.653, "c": 15.025}, "sites": [["Zn", "6b", 0, 0, 0], ["C", "6a", 0, 0, 0.25], ["O", "18e", 0.2764, 0, 0.25]]}}, "values": {"volume_Å3_per_atom": 9.54, "density_g_per_cm3": 4.37, "formation_energy_eV_per_atom": -1.642, "band_gap_eV": 4.49, "least_direct_gap_eV": 5.42, "magnetic_order": "none"}, "measured": ["Measured at an unlisted temperature: a = 4.653 Å and c = 15.025 Å (American Mineralogist 46, 1283, 1961; COD 9000099). The relaxed volume is 1.6% larger. In the measured cell, the relaxed fractional coordinates put every atom within 0.01 Å of its measured place."], "notes_on_the_results": {"notes": ["Relaxed ZnCO₃: space group R-3c, 10 atoms in the primitive cell, 9.54 Å³ per atom, 4.37 g/cm³", "Neighbours: Zn has 6 O at 2.12 Å [ZnO₆ octahedron]. C has 3 O at 1.29 Å. O has 1 C at 1.29 Å and 2 Zn at 2.12 Å. The shortest Zn–Zn distance is 3.69 Å.", "Formation energy: −1.642 eV per atom, from hcp Zn (space group P6_3/mmc), graphite (space group P6_3/mmc) and O₂ molecules.", "Magnetism: no moments survive from a start with parallel spins.", "Band gap (LAK): 4.49 eV, indirect, from the zone-boundary point k = (0, 0.5, 1) to a point near k = (0, 0, 0.94). The least direct gap is 5.42 eV, at a point near k = (0, 0, 0.52). Here k is in the reciprocal axes of the conventional cell."]}, "run_times": {"this_calculation": ["VASP, LAK single point, 2 runs (10 atoms): 85 s (200 k-points) and 95 s (4×4×4 k-mesh, spin-polarised, light settings) on 4 vCPUs (Intel Xeon).", "The learned potential PET-OMat, finite-difference Hessian to precondition DFT's relaxation (10 atoms): 13 s on 4 vCPUs (AMD EPYC).", "VASP, LAK relaxation (10 atoms, 4×4×4 k-mesh, 3 steps): 2.3 min on 4 vCPUs (Intel Xeon).", "VASP, LAK single point with band energies (10 atoms, 108 k-points, bands at 138 k-points): 6.1 min on 4 vCPUs (Intel Xeon).", "Together these used 47 vCPU-minutes."]}}